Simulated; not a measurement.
{"formula": "Ba5In2O2", "space_group": "C2/m", "property": "relaxed structure and formation energy", "method": {"name": "r²SCAN+rVV10", "program": "dft", "known_error": "On compounds with a large volume per atom in our tests, it missed measured formation enthalpies by 0.06 eV per atom and volumes by 1.7% on average. Its competing phases and elements may have used any of our builds. Put on one zero, their energies agreed within 0.13 meV per atom in nine of ten, but about one magnetic run in fifty ended in another state."}, "notes": ["A learned potential took the relaxation's first steps, and DFT finished it. No distortion of lower symmetry was looked for, except any that an order of spins or orbitals brings, so the crystal may be unstable against one.", "The hull is built from a list of measured and predicted phases of these elements, in the same method. Most of those were relaxed by a learned potential and then loosely by DFT, which in a few left the potential's cell as it was.", "The states at the Fermi level are averaged over about 0.1 eV.", "A label such as Ba1 counts that element's sites, in the structure's order.", "The formation energy is relative to bcc Ba, fcc In and O₂ molecules.", "Our list of phases has no other structure of this formula, so none was compared."], "structure": {"cell": {"a": 14.38, "b": 5.868, "c": 7.329, "beta": 97.22}, "sites": [["Ba", "2a", 0, 0, 0], ["Ba", "4i", 0.1567, 0, 0.566], ["Ba", "4i", 0.3302, 0, 0.0689], ["In", "4i", 0.4377, 0, 0.6396], ["O", "4i", 0.1682, 0, 0.9028]], "relaxed_in": "r²SCAN+rVV10", "before_relaxation": {"source": "a calculated one from the Alexandria database", "space_group": "C2/m", "cell": {"a": 14.631, "b": 5.999, "c": 7.445, "beta": 97.59}, "sites": [["Ba", "2a", 0, 0, 0], ["Ba", "4i", 0.1559, 0, 0.5646], ["Ba", "4i", 0.3306, 0, 0.0675], ["In", "4i", 0.4373, 0, 0.64], ["O", "4i", 0.168, 0, 0.9022]]}}, "values": {"formation_energy_eV_per_atom": -1.503, "energy_above_hull_meV_per_atom": 61, "cohesive_energy_eV_per_atom": 3.96, "band_gap_eV": 0.0, "states_at_fermi_level_per_eV_per_atom": 0.42, "unenhanced_sommerfeld_coefficient_mJ_per_K2_per_mol_of_atoms": 1.0, "density_g_per_cm3": 5.13, "volume_Å3_per_atom": 34.09, "magnetic_order": "none", "dimensions_of_bonding": 3, "is_polar": false, "nearest_neighbours_Å": {"Ba–O": 2.45, "In–In": 2.88}, "neighbours": {"Ba1": "2 O at 2.61 Å (180° apart)", "Ba2": "1 O at 2.45 Å and 2 In at 3.49 Å", "Ba3": "3 O (1 at 2.49 and 2 at 2.94 Å) and 2 In at 3.68 and 3.73 Å [BaO₃, flat, with angles of 92 and 172°]", "In": "1 In at 2.88 Å and 4 Ba (2 at 3.49, 1 at 3.68 and 1 at 3.73 Å)", "O": "5 Ba (3 at 2.45 to 2.61 and 2 at 2.94 Å)"}, "shortest_distances_of_other_pairs_Å": {"Ba–Ba": 3.79}, "lowest_mixture_of_other_formulas": [{"formula": "Ba11In6O3", "space_group": "I4/mcm", "share_of_atoms": 0.556, "formation_energy_eV_per_atom": -1.245, "structure_is_from": "the Materials Project"}, {"formula": "Ba3InO", "space_group": "Pm-3m", "share_of_atoms": 0.278, "formation_energy_eV_per_atom": -1.438, "structure_is_from": "OQMD"}, {"formula": "BaO", "space_group": "Fm-3m", "share_of_atoms": 0.167, "formation_energy_eV_per_atom": -2.831, "structure_is_from": "the Materials Project"}], "energy_above_that_mixture_meV_per_atom": 61}, "notes_on_the_results": {"notes": ["Through its 2 O, Ba1 shares corners with 8 Ba (Ba–O–Ba 89 to 135°). Through its 1 O, Ba2 shares corners with 4 Ba (Ba–O–Ba 94 to 116°). Through its 3 O, Ba3 shares edges with 2 Ba, and corners with 8 Ba (Ba–O–Ba 89 to 172°). That count leaves out In.", "The relaxed crystal is itself among the listed phases, one from Alexandria.", "No moments survive from a start with parallel spins."]}, "run_times": {"relaxation_and_ground_state": ["The learned potential PET-MAD, first guess at the structure, which DFT may not use (9 atoms): 17 s on 4 vCPUs (AMD EPYC).", "r²SCAN+rVV10 single point, 2 runs (9 atoms): 12 s (120 k-points, light settings) and 43 s (36 k-points, spin-polarised) on 4 vCPUs (AMD EPYC).", "r²SCAN+rVV10 single point, 2 runs (9 atoms): 8 s (120 k-points, spin-polarised, light settings) and 12 s (320 k-points) on 16 vCPUs (AMD EPYC).", "r²SCAN+rVV10 relaxation (9 atoms, 162 k-points, 6 steps): 26 s on 16 vCPUs (AMD EPYC).", "r²SCAN+rVV10 single point with band energies (9 atoms, 162 k-points, bands at 236 k-points): 14 s on 16 vCPUs (AMD EPYC).", "Together these used 21 vCPU-minutes."]}}